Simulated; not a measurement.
{"formula": "BaLaGaS4", "space_group": "P2_1/m", "property": "Seebeck coefficient against doping and temperature", "of": {"carriers": "holes"}, "method": {"name": "Boltzmann equation at a constant relaxation time, on r²SCAN's bands with spin–orbit coupling and without rVV10", "program": "The DFT code and BoltzTraP2 26.3.1", "known_error": "In our only tests with gaps over 1 eV in r²SCAN, on three oxides and TiCoSb, whose gaps reach 2.2 eV, it fell short of all 14 measured coefficients, typically by a third."}, "notes": ["BoltzTraP2 interpolated the bands from 416 k-points that symmetry leaves distinct, and misses further points near the edges by about 1 meV.", "Each mass is that of one parabolic band with as many holes and the same conductivity or Seebeck coefficient.", "While one sign of carrier conducts, the coefficient depends on how the relaxation time changes with energy, and not on its length. The second set of values has scattering in proportion to the density of states, which in doped crystals missed measurements by more, nearly always falling short, and sometimes had the wrong sign.", "The highest power factor is sought among the dopings of 10¹⁷ to 10²¹ per cm³ that give the coefficient the carriers' own sign, and leave the Fermi level within 0.5 eV of the gap.", "Doping only moves the Fermi level in the static crystal's bands, which is crude at 10²¹ per cm³. Phonon drag and polarons are left out, and whether the crystal can be so doped or so heated isn't calculated.", "The remaining notes are on the crystal's structure and ground state.", "The gap in r²SCAN+rVV10 is typically 20 to 30% too narrow, by our tests."], "caution": "Some of these results are doubtful; see the notes after them.", "structure": {"cell": {"a": 6.636, "b": 6.661, "c": 8.529, "beta": 108.08}, "sites": [["Ba", "2e", 0.2369, 0.25, 0.4342], ["La", "2e", 0.2712, 0.25, 0.9452], ["Ga", "2e", 0.723, 0.25, 0.8125], ["S", "2e", 0.9171, 0.25, 0.6379], ["S", "2e", 0.9212, 0.25, 0.0805], ["S", "4f", 0.4923, 0.5087, 0.7655]], "relaxed_in": "r²SCAN+rVV10", "starting_structure": "a calculated one from the Alexandria database"}, "values": {"net_doping_per_cm3": [1e+18, 1e+19, 1e+20, 1e+21], "seebeck_coefficient_microvolt_per_K": {"300 K": [538, 341, 160, 30], "600 K": [622, 424, 230, 62], "900 K": [666, 467, 271, 91]}, "seebeck_coefficient_with_scattering_by_density_of_states_microvolt_per_K": {"300 K": [477, 283, 116, 22], "600 K": [579, 382, 194, 42], "900 K": [629, 431, 237, 60]}, "seebeck_coefficient_by_axis_microvolt_per_K": {"best conducting": {"300 K": [539, 343, 162, 32], "600 K": [624, 426, 232, 64], "900 K": [667, 469, 273, 93]}, "second": {"300 K": [540, 344, 164, 16], "600 K": [622, 425, 230, 43], "900 K": [660, 461, 264, 76]}, "third": {"300 K": [503, 306, 114, 3], "600 K": [566, 368, 172, 36], "900 K": [611, 413, 218, 85]}}, "conductivity_over_relaxation_time_1e18_per_ohm_m_s": {"300 K": [0.04, 0.4, 3.8, 29], "600 K": [0.036, 0.36, 3.5, 28], "900 K": [0.033, 0.33, 3.2, 26]}, "conductivity_over_relaxation_time_by_axis_1e18_per_ohm_m_s": {"best conducting": {"300 K": [0.11, 1.1, 10, 79], "600 K": [0.095, 0.95, 9.3, 76], "900 K": [0.087, 0.87, 8.6, 72]}, "second": {"300 K": [0.01, 0.1, 0.98, 7.7], "600 K": [0.0092, 0.092, 0.9, 6.7], "900 K": [0.0083, 0.082, 0.81, 6.1]}, "third": {"300 K": [0.0052, 0.051, 0.41, 0.93], "600 K": [0.0032, 0.031, 0.27, 0.94], "900 K": [0.0022, 0.022, 0.2, 0.98]}}, "fermi_level_below_the_valence_band_top_eV": {"300 K": [-0.1, -0.03, 0.04, 0.24], "600 K": [-0.25, -0.13, 0.0, 0.23], "900 K": [-0.42, -0.25, -0.06, 0.22]}, "conductivity_mass_in_electron_masses": {"300 K": [0.7, 0.7, 0.74, 0.96], "600 K": [0.78, 0.79, 0.81, 1.0], "900 K": [0.86, 0.87, 0.88, 1.1]}, "seebeck_mass_in_electron_masses": {"300 K": [1.4, 1.4, 1.4, 1.0], "600 K": [1.4, 1.4, 1.3, 1.1], "900 K": [1.3, 1.3, 1.2, 1.1]}, "highest_power_factor_over_relaxation_time_1e10_W_per_m_K2_s": {"300 K": 9.9, "600 K": 21, "900 K": 30}, "doping_at_that_power_factor_per_cm3": {"300 K": 1e+20, "600 K": 2e+20, "900 K": 3e+20}, "seebeck_coefficient_at_that_power_factor_microvolt_per_K": {"300 K": 142, "600 K": 166, "900 K": 170}, "gap_of_these_bands_eV": 2.02}, "ground_state": {"method": "r²SCAN+rVV10", "program": "dft", "energy_above_hull_meV_per_atom": 4, "magnetic_order": "none"}, "notes_on_the_results": {"notes": ["The bands have a gap of 2.02 eV, against a gap of 2.02 eV without spin–orbit coupling. r²SCAN puts empty f bands too low and filled ones too high, so these results would be unreliable if the narrow f bands of La lay near a band edge, which this calculation doesn't tell.", "Within 0.3 eV of their top, the valence bands have maxima at Γ (one valley).", "The values without an axis are for grains of all orientations side by side. In so low a symmetry the axes are the conductivity's principal ones, which are found anew at each doping and temperature. It can conduct under 5% as well along the third as it does at best, so the coefficient there is of little use."]}, "run_times": {"this_property": ["r²SCAN single point (14 atoms, 24 k-points): 10 s on 4 vCPUs (AMD EPYC).", "r²SCAN single point (14 atoms, 120 k-points): 11 s on 16 vCPUs (AMD EPYC).", "r²SCAN single point with band energies (14 atoms, 24 k-points, bands at 76 k-points): 10 s on 16 vCPUs (AMD EPYC).", "r²SCAN single point with band energies, 2 runs (14 atoms, 24 k-points): 12 s (bands at 20 k-points) and 13 s (bands at 21 k-points) on 4 vCPUs (AMD EPYC).", "r²SCAN+SOC single point with band energies, 3 runs (14 atoms, 24 k-points): from 19 s (bands at 39 k-points) to 2.3 min (bands at 152 k-points) on 16 vCPUs, summing to 4.3 min.", "BoltzTraP2, band interpolation and Boltzmann transport (14 atoms, 12 bands, 416 irreducible k-points): 6 s on 4 vCPUs (AMD EPYC).", "BoltzTraP2, band interpolation and search for valleys (14 atoms, 12 bands, 416 irreducible k-points): 3 s on 4 vCPUs (Intel Xeon).", "Together these used 78 vCPU-minutes."]}}